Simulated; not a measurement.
{"formula": "CuV2O6", "space_group": "C2/c", "property": "magnetic ground state among collinear orders", "method": {"name": "r²SCAN", "program": "dft", "known_error": "On insulators without a U in our tests, it told rightly whether a magnet has a net moment or is an antiferromagnet in 124 of 135, missed measured ordered moments by 0.4 μB on average, and gave an order to 9 of 22 that really have none. Its competing phases and elements may have used one too. Put on one zero, their energies agreed within 0.13 meV per atom in nine of ten, but about one magnetic run in fifty ended in another state."}, "notes": ["The moments are spins alone, and a site's is that within a sphere whose radius is about 0.4 of its atom's shortest bond.", "A label such as O1 counts that element's sites, in the structure's order."], "caution": "Some of these results are doubtful; see the notes after them.", "values": {"magnetic_order": "antiferromagnetic", "kind_of_order_is_decided_in_this_method": true, "net_moment_μB_per_formula_unit": 0.0, "site_moments_μB": {"Cu": [0.67, -0.67], "V": [0.03, -0.03], "O1": [0.05, -0.05], "O3": [0.05, -0.05]}, "list_of_orders": [{"order": "the ground state's order (spins opposed in all of the Cu–Cu pairs at 3.25 Å and all at 5.68 Å)", "energy_meV_per_magnetic_atom": -0.9}, {"order": "spins opposed in half of the Cu–Cu pairs at 3.25 Å and half at 5.68 Å", "energy_meV_per_magnetic_atom": -0.5}, {"order": "spins opposed in none of the Cu–Cu pairs at 3.25 Å and half at 5.68 Å", "energy_meV_per_magnetic_atom": -0.1}, {"order": "parallel spins", "energy_meV_per_magnetic_atom": 0}]}, "structure": {"cell": {"a": 9.654, "b": 8.592, "c": 5.924, "beta": 107.25}, "sites": [["Cu", "4e", 0, 0.0782, 0.25], ["V", "8f", 0.1986, 0.4095, 0.2288], ["O", "8f", 0.1202, 0.0854, 0.6804], ["O", "8f", 0.1369, 0.4879, 0.9398], ["O", "8f", 0.1433, 0.2269, 0.2258]], "relaxed_in": "r²SCAN", "starting_structure": "a calculated one from the Alexandria database"}, "ground_state": {"method": "r²SCAN", "program": "dft", "energy_above_hull_meV_per_atom": 7}, "notes_on_the_results": {"notes": ["By their coarse meshes of k-points, the list's energies can be several meV off.", "The crystal lies 7 meV per atom above another structure of this formula, one from the Materials Project in space group P-1.", "Spins are opposed in all of the Cu–Cu pairs at 3.25 Å. The spins form alternating (001) layers, 2.8 Å apart.", "This is the lowest state found from 11 collinear starts. The list's distances and energies, per Cu, are from rougher runs with fewer k-points, on the structure relaxed from parallel spins. With the full k-points, and relaxed only where that promised a gain, this state lies 0.9 meV per Cu below parallel spins. Relaxing this order promised next to no gain, so its structure is the one to which the parallel start relaxed. The list leaves out further states, from +0.2 up.", "Without a U, the gap in r²SCAN of a compound with moments on an open d shell can be several times too narrow."]}}